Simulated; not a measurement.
{"formula": "BaLa2In2S7", "space_group": "Pbam", "property": "relaxed structure and ground state", "method": {"name": "HSEsol", "program": "dft", "in_general": "The crystal is relaxed with density functional theory in a plane-wave PAW code, using HSEsol, a hybrid of PBEsol with a quarter of exact exchange at short range, with spin. DFT starts from a learned potential's guess (PET-MAD or PET-OMat) where that lies near the starting structure, and from the starting structure too where the guess goes far. A few collinear magnetic orders are tried wherever a moment survives, and the relaxation keeps the starting symmetry unless such an order lowers it. All this is at 0 K, for perfectly ordered crystals, without zero-point energy, spin–orbit coupling, a Hubbard U or long-range dispersion forces. Here r²SCAN relaxes each crystal first and searches its magnetic orders. HSEsol then relaxes it again on a coarser k-mesh, and its energy is corrected to the usual mesh by the change that r²SCAN shows between the two. In HSE06, where we tested it, that leaves an error of about 2 meV per atom in an insulator, and up to 20 in a metal. Where both functionals give a crystal no moments and a gap of over 0.15 eV, and r²SCAN shows that the coarser mesh displaces its structure, that is corrected in the same way.", "caveats": ["HSEsol keeps HSE06's screening length, which HSE06's authors chose partly by its agreement with 13 solids' measured band gaps, and this crystal may have been among them."]}, "structure": {"cell": {"a": 11.506, "b": 12.31, "c": 4.041}, "sites": [["Ba", "2a", 0, 0, 0], ["La", "4g", 0.1196, 0.3556, 0], ["In", "4h", 0.2097, 0.6224, 0.5], ["S", "2d", 0, 0.5, 0.5], ["S", "4g", 0.14, 0.716, 0], ["S", "4h", 0.0837, 0.1942, 0.5], ["S", "4h", 0.213, 0.9369, 0.5]], "relaxed_in": "HSEsol", "starting_structure": "a calculated one from the Open Quantum Materials Database", "before_relaxation": {"space_group": "Pbam", "cell": {"a": 11.69, "b": 12.489, "c": 4.09}, "sites": [["Ba", "2a", 0, 0, 0], ["La", "4g", 0.1188, 0.3562, 0], ["In", "4h", 0.2098, 0.622, 0.5], ["S", "2d", 0, 0.5, 0.5], ["S", "4g", 0.1402, 0.7166, 0], ["S", "4h", 0.0841, 0.1959, 0.5], ["S", "4h", 0.2139, 0.9366, 0.5]]}}, "values": {"volume_Å3_per_atom": 23.85, "density_g_per_cm3": 5.04, "formation_energy_eV_per_atom": -1.775, "band_gap_eV": 2.08, "least_direct_gap_eV": 2.08, "magnetic_order": "none"}, "notes_on_the_results": {"notes": ["Relaxed BaLa₂In₂S₇: space group Pbam, 24 atoms in the primitive cell, 23.85 Å³ per atom, 5.04 g/cm³", "Neighbours: Ba has 10 S (8 at 3.27 and 2 at 3.85 Å). La has 8 S at 2.86 to 3.26 Å. In has 5 S (4 at 2.45 to 2.54 and 1 at 2.84 Å). S1 has 2 In at 2.84 Å and 4 La at 3.02 Å. S2 has 2 In at 2.46 Å (110° apart), 2 La at 3.11 and 3.26 Å and 1 Ba at 3.85 Å. S3 and S4 have 1 In at 2.45 to 2.54 Å, 2 La at 2.86 to 2.97 Å and 2 Ba at 3.27 Å. The shortest La–In distance is 3.99 Å.", "Formation energy: −1.775 eV per atom, from bcc Ba (space group Im-3m), double hcp La (space group P6_3/mmc), tetragonal In (space group I4/mmm) and orthorhombic S₈ (space group Fddd).", "Magnetism: no moments.", "r²SCAN had relaxed the crystal to 24.89 Å³ per atom.", "Band gap (HSEsol): 2.08 eV, direct, at Γ. On this structure r²SCAN's gap is 1.74 eV, and direct."]}, "run_times": {"this_calculation": ["The learned potential PET-MAD, first guess at the structure, which DFT may not use (24 atoms): 12 s on 4 vCPUs (AMD EPYC).", "r²SCAN single point, 2 runs (24 atoms): 13 s (12 k-points) and 41 s (20 k-points, spin-polarised) on 4 vCPUs (Intel Xeon).", "r²SCAN single point, 2 runs (24 atoms, 84 k-points): 10 to 14 s each on 16 vCPUs.", "r²SCAN relaxation (24 atoms, 20 k-points, 6 steps): 14 s on 16 vCPUs (Intel Xeon).", "HSEsol relaxation (24 atoms, 12 k-points, 6 steps): 9.0 min on 16 vCPUs (AMD EPYC).", "r²SCAN single point with band energies (24 atoms, 20 k-points, bands at 42 k-points): 11 s on 16 vCPUs (AMD EPYC).", "r²SCAN single point with band energies (24 atoms, 20 k-points, bands at 4 k-points): 29 s on 4 vCPUs (Intel Xeon).", "HSEsol single point with band energies (24 atoms, 24 k-points, bands at 1 k-point): 1.7 min on 32 vCPUs (AMD EPYC).", "Together these used 3.6 vCPU-hours."]}}